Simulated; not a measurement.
{"formula": "YBi2Cu2O4Se2", "space_group": "I4/mmm", "property": "shifts of the vibrations at Γ with pressure", "method": {"name": "harmonic modes at Γ, from force constants by displacements in r²SCAN+rVV10, in cells with 2% less and more volume, with the shape and atoms relaxed", "program": "The DFT code, with our own scripts for the modes and their slopes", "known_error": "In our only test on a metal, Sb, the slope was nearly twice the measured one, while in 14 insulators without moments, half of 62 measured slopes, all under 10 cm⁻¹ per GPa, were met within 0.4."}, "notes": ["A Grüneisen parameter is −d ln ν/d ln V, and a slope is that times the frequency over the bulk modulus, both at zero pressure and 0 K.", "Under 50 cm⁻¹ neither a Grüneisen parameter nor a slope counts as a value, since a small error in the forces can change them much.", "In our tests, two codes' Grüneisen parameters differed by up to 0.15 for lines above 170 cm⁻¹, and mostly by up to 0.4 for those from 90 to 150, and none under 90 was compared. For a line near 90 cm⁻¹ that pressure softens fast, they were −5.9 and −4.4.", "In our tests on 20 non-magnetic metals in r²SCAN, 1.5 times the k-points along each axis changed the highest line's Grüneisen parameter by 3% or less in 18, and by 10 and 14% in the other two.", "The k-points can move a metal's low modes far: in our tests a denser mesh raised one by half in one metal, and made a large imaginary one real in another.", "The vibrations are calculated without spin–orbit coupling, which can shift them with such heavy atoms."], "caution": "Some of these results are doubtful; see the notes after them.", "structure": {"cell": {"a": 3.85, "c": 24.57}, "sites": [["Y", "2a", 0, 0, 0], ["Bi", "4e", 0, 0, 0.3986], ["Cu", "4d", 0, 0.5, 0.25], ["O", "8g", 0, 0.5, 0.056], ["Se", "4e", 0, 0, 0.1889]], "relaxed_in": "r²SCAN+rVV10", "starting_structure": "a measured one from the Crystallography Open Database"}, "values": {"highest_mode_slope_cm-1_per_GPa": 4.7, "highest_mode_gruneisen_parameter": 0.62, "least_gruneisen_parameter_of_modes_from_50_cm-1": 0.48, "modes": [{"frequency_cm-1": 45, "symmetry": "Eu", "allowed_in": "infrared", "gruneisen_parameter": null, "slope_cm-1_per_GPa": null, "kinetic_energy_and_motion": "Se 34%, Cu 33%, Bi 27%"}, {"frequency_cm-1": 58, "symmetry": "Eg", "allowed_in": "Raman", "gruneisen_parameter": 1.4, "slope_cm-1_per_GPa": 1.1, "kinetic_energy_and_motion": "Bi 93%"}, {"frequency_cm-1": 60, "symmetry": "A2u", "allowed_in": "infrared", "gruneisen_parameter": 4.9, "slope_cm-1_per_GPa": 4.0, "kinetic_energy_and_motion": "Se 37%, Cu 29%, Bi 24%"}, {"frequency_cm-1": 92, "symmetry": "Eg", "allowed_in": "Raman", "gruneisen_parameter": 1.6, "slope_cm-1_per_GPa": 2.0, "kinetic_energy_and_motion": "Cu 49%, Se 48%"}, {"frequency_cm-1": 121, "symmetry": "A1g", "allowed_in": "Raman", "gruneisen_parameter": 0.8, "slope_cm-1_per_GPa": 1.4, "kinetic_energy_and_motion": "Bi 95%"}, {"frequency_cm-1": 126, "symmetry": "B1g", "allowed_in": "Raman", "gruneisen_parameter": 1.5, "slope_cm-1_per_GPa": 2.5, "kinetic_energy_and_motion": "Cu 100%"}, {"frequency_cm-1": 133, "symmetry": "Eu", "allowed_in": "infrared", "gruneisen_parameter": 0.8, "slope_cm-1_per_GPa": 1.5, "kinetic_energy_and_motion": "Y 69%, Bi 21%"}, {"frequency_cm-1": 158, "symmetry": "Eu", "allowed_in": "infrared", "gruneisen_parameter": 1.0, "slope_cm-1_per_GPa": 2.1, "kinetic_energy_and_motion": "Cu 51%, Se 48%"}, {"frequency_cm-1": 176, "symmetry": "Eg", "allowed_in": "Raman", "gruneisen_parameter": 1.76, "slope_cm-1_per_GPa": 4.3, "kinetic_energy_and_motion": "Cu 50%, Se 50%"}, {"frequency_cm-1": 191, "symmetry": "A1g", "allowed_in": "Raman", "gruneisen_parameter": 0.91, "slope_cm-1_per_GPa": 2.4, "kinetic_energy_and_motion": "Se 99%"}, {"frequency_cm-1": 202, "symmetry": "A2u", "allowed_in": "infrared", "gruneisen_parameter": 1.24, "slope_cm-1_per_GPa": 3.5, "kinetic_energy_and_motion": "Cu 55%, Se 41%"}, {"frequency_cm-1": 241, "symmetry": "A2u", "allowed_in": "infrared", "gruneisen_parameter": 0.61, "slope_cm-1_per_GPa": 2.0, "kinetic_energy_and_motion": "Y 72%, Bi 23%"}, {"frequency_cm-1": 281, "symmetry": "Eg", "allowed_in": "Raman", "gruneisen_parameter": 1.48, "slope_cm-1_per_GPa": 5.8, "kinetic_energy_and_motion": "O 96%; stretches Bi–O and Y–O"}, {"frequency_cm-1": 289, "symmetry": "Eu", "allowed_in": "infrared", "gruneisen_parameter": 1.42, "slope_cm-1_per_GPa": 5.7, "kinetic_energy_and_motion": "O 83%; stretches Y–O"}, {"frequency_cm-1": 313, "symmetry": "B2u", "allowed_in": "neither Raman nor infrared", "gruneisen_parameter": 0.93, "slope_cm-1_per_GPa": 4.0, "kinetic_energy_and_motion": "O 100%; stretches Y–O and Bi–O"}, {"frequency_cm-1": 423, "symmetry": "A2u", "allowed_in": "infrared", "gruneisen_parameter": 0.48, "slope_cm-1_per_GPa": 2.8, "kinetic_energy_and_motion": "O 87%; stretches Y–O and Bi–O"}, {"frequency_cm-1": 432, "symmetry": "B1g", "allowed_in": "Raman", "gruneisen_parameter": 0.69, "slope_cm-1_per_GPa": 4.1, "kinetic_energy_and_motion": "O 100%; stretches Y–O and Bi–O"}, {"frequency_cm-1": 471, "symmetry": "Eg", "allowed_in": "Raman", "gruneisen_parameter": 0.84, "slope_cm-1_per_GPa": 5.5, "kinetic_energy_and_motion": "O 100%; stretches Bi–O and Y–O"}, {"frequency_cm-1": 472, "symmetry": "Eu", "allowed_in": "infrared", "gruneisen_parameter": 0.83, "slope_cm-1_per_GPa": 5.4, "kinetic_energy_and_motion": "O 100%; stretches Bi–O"}, {"frequency_cm-1": 547, "symmetry": "A1g", "allowed_in": "Raman", "gruneisen_parameter": 0.62, "slope_cm-1_per_GPa": 4.7, "kinetic_energy_and_motion": "O 96%; stretches Y–O and Bi–O"}], "bulk_modulus_GPa": 72, "percent_change_of_axes_for_1_percent_of_volume": {"a": 0.2, "c": 0.61}}, "ground_state": {"method": "r²SCAN+rVV10", "program": "dft", "energy_above_hull_meV_per_atom": 0, "magnetic_order": "none"}, "notes_on_the_results": {"notes": ["If it's really a metal, free electrons largely hide the infrared lines.", "A separate calculation of its harmonic spectrum, by frozen waves, found no imaginary mode at its own wavevectors.", "The remaining notes are on the crystal's structure and ground state.", "The ground state's Fermi level lies about 0.3 eV below a gap of about 0.6 eV, with 1 hole between them for every 11 atoms."]}, "run_times": {"this_property": ["r²SCAN+rVV10 relaxation in a fixed cell, 5 runs (11 atoms, 484 k-points): from 9 s (1 step) to 27 s (4 steps) on 16 vCPUs (AMD EPYC), summing to 84 s.", "r²SCAN+rVV10 finite-difference Γ-point phonons with their ground state, 3 runs (11 atoms, 484 k-points): 10 to 12 min each on 16 vCPUs (AMD EPYC), summing to 33 min.", "Together these used 9.2 vCPU-hours."]}}